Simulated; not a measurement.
{"formula": "Cu2MgSiSe4", "space_group": "Pmn2_1", "property": "point defect", "of": {"defect": "P on Si's site"}, "method": {"name": "HSE06 supercell at one k-point, with the atoms relaxed from where r²SCAN left them after a search in PBEsol, and corrected for its size, with r²SCAN's changes of energy in a larger supercell of 160 atoms", "program": "VASP 6.6.1, with our DFT code for the band gap and the permittivities, and pydefect 0.10.1 for the correction", "known_error": "Twenty donors' levels were 0.13 eV from measured ones on average, but the eight deeper than 0.1 eV were 0.3 off and the worst 1.2; those tests had no larger supercell and no relaxation in the hybrid."}, "notes": ["Charges from +1 to −1 were calculated, in a supercell of 64 atoms whose images lie 12.3 Å apart. There, at one mean-value k-point, away from Γ, VASP relaxed 13 defect structures with PBEsol, and then, with r²SCAN, the best at each charge that the defect held. A relaxation stops, often at its first step in the second functional, once it is predicted to gain under 4 meV more in the first or 8 meV in the second, and that gain is counted. One that runs out of steps may have up to 50 meV left. The size correction (after Kumagai and Oba) uses a static permittivity of 8.8 to 9.3 by axis.", "Only the nearest neighbours are listed, so longer bonds may be left out.", "The remaining notes are on the crystal's structure and ground state.", "r²SCAN puts Cu's and Ag's filled d levels too high, so such a compound's gap is typically 0.6 to 1.1 eV too narrow, and can close."], "structure": {"cell": {"a": 7.955, "b": 6.782, "c": 6.514}, "sites": [["Cu", "4b", 0.2474, 0.177, 0], ["Mg", "2a", 0, 0.3461, 0.4889], ["Si", "2a", 0, 0.6764, 0.9913], ["Se", "2a", 0, 0.3533, 0.8868], ["Se", "2a", 0, 0.6967, 0.344], ["Se", "4b", 0.2315, 0.8409, 0.8678]], "relaxed_in": "r²SCAN", "starting_structure": "a measured one from the Crystallography Open Database"}, "values": {"host_band_gap_eV": 2.18, "stable_charges": [1, 0, -1], "transition_levels": [{"charges": "+1/0", "above_valence_band_eV": 1.16, "below_conduction_band_eV": 1.02}, {"charges": "0/-1", "above_valence_band_eV": 1.49, "below_conduction_band_eV": 0.69}], "capture_of_a_carrier": {"charge_before": 0, "captures": "hole", "zero_phonon_line_eV": 1.16, "relaxation_energy_eV": 0.35, "mean_phonon_energy_meV": 25, "huang_rhys_factor": 14.2, "classical_barrier_to_nonradiative_capture_eV": 0.48, "emission_peak_if_radiative_eV": 0.81, "emission_width_at_300_K_eV": 0.33}}, "ground_state": {"method": "r²SCAN", "program": "our DFT code", "energy_above_hull_meV_per_atom": 14, "magnetic_order": "none"}, "notes_on_the_results": {"notes": ["VASP then relaxed the perfect cell and three of the defect's structures in HSE06, on the same lattice. The perfect cell's atoms moved by up to 0.02 Å, which gained 0.08 eV, and the defect's structures were given the same moves beforehand. The valence-band top is the perfect cell's highest level, moved by r²SCAN's step from its k-point to the true top. The gap of 2.18 eV is HSE06's by our DFT code on r²SCAN's structure, plus the 0.08 eV by which relaxing widened it at the cell's k-point.", "With r²SCAN, VASP also relaxed the states that are stable or nearly so in a larger supercell, of 160 atoms whose images lie 15.9 Å apart, and corrected them likewise. That changed their energies by −0.02 eV at +1, +0.02 eV at 0 and +0.06 eV at −1. HSE06 wasn't run in that cell, and its energies at those charges are given the same changes.", "As the Fermi level rises through the gap, the defect's charge goes from +1 to 0, then −1. (+1/0) lies 1.16 eV above the valence-band top and 1.02 eV below the conduction-band bottom. (0/−1) lies 1.49 eV above the valence-band top and 0.69 eV below the conduction-band bottom.", "Counting from the valence-band top, the study from r²SCAN's energies, in HSE06's gap of 2.10 eV on r²SCAN's structure, has (+1/0) at 1.07 eV; (0/−1) at 1.50 eV.", "At a charge of +1, it has 4 Se at 2.24 Å, where Si had 4 Se at 2.28 Å. At a charge of 0, with one unpaired electron and 78% of the atoms' spin on four Se and one P, it has 4 Se at 2.32 to 2.36 Å, where Si had 4 Se at 2.28 Å. At a charge of −1, it has 4 Se at 2.34 to 2.55 Å, where Si had 4 Se at 2.28 Å.", "The defect's own relaxation in HSE06 gained 0.03 eV at +1, 0.01 eV at 0 and 0.04 eV at −1.", "At a charge of 0 the defect can capture a hole from the valence-band top, which frees 1.16 eV. The atoms then move, by 2.6 amu^½ Å in mass-weighted distance, and give 0.35 eV to phonons, so the emission peaks at 0.81 eV. Of that relaxation, 0.04 eV is the correction for the cell's size, mostly for the ions' polarisation beyond it. The motion and its forces are only those within the cell. By the forces that set off that motion, the phonons' mean energy is 25 meV, and so the Huang–Rhys factor is 14. That makes the band 0.22 eV wide at half its height in the cold, and 0.33 eV at 300 K. The two states' parabolas cross 0.48 eV up, which is the classical barrier to capture without light. Any error in HSE06's gap passes into these energies. Stiff modes rule the phonons' mean energy, so the Huang–Rhys factor is a lower bound. In our one test, HSE06 put the emission of C in GaN 0.6 eV too low."]}, "run_times": {"this_property": ["Our DFT code, r²SCAN single point (16 atoms, 36 k-points): 23 s on 4 vCPUs (AMD EPYC).", "Our DFT code, HSE06 single point with band energies (16 atoms, 54 k-points, bands at 5 k-points): 5.0 min on 16 vCPUs (AMD EPYC).", "Our DFT code, r²SCAN single point with band energies (16 atoms, 54 k-points, bands at 4 k-points): 20 s on 4 vCPUs (AMD EPYC).", "Our DFT code, r²SCAN DFPT Γ-point phonons, permittivity and Born charges with their ground state (16 atoms, 72 k-points, further k-points of its own for the field's response): 10 min on 4 vCPUs (Intel Xeon 6975P-C).", "pydefect, finite-size charge corrections, 18 runs: 2 to 3 s each on 4 vCPUs, summing to 45 s.", "Its runs, timed or not, include those on the perfect crystal, and the semilocal search for the defect's structures."]}}